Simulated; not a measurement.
{"formula": "Bi2CuSnS5", "space_group": "Cmc2_1", "property": "electric field gradients and quadrupole couplings", "method": {"name": "r²SCAN", "program": "dft", "known_error": "In our tests on 74 crystals, 83 quadrupole couplings of various elements lay typically 10% from the measured ones, and within 25% four times in five, though small ones can be far off."}, "notes": ["The gradients are for atoms at rest. Vzz is the tensor's principal value of largest size. A coupling is the size of eQVzz/h, for the isotope's tabulated quadrupole moment Q (Stone, IAEA, INDC(NDS)-0833, 2021, and for Bi arXiv:2503.19488). A site's number counts its element's sites in the structure's order. The gradients are calculated with harder PAW data than usual, which can change the gradients at elements other than Bi by about a tenth.", "Spin–orbit coupling is left out, which can move the gradients at and beside Bi and Sn. In our tests it moved some heavy elements' by next to nothing, and Bi's in Bi₂Se₃ by over half."], "values": {"sites": {"Bi1": {"Vzz_1e21_V_per_m2": -19.9, "asymmetry": 0.39, "Vzz_axis": "at 25° to its shortest bond (to S)", "isotope": "209Bi", "quadrupole_coupling_size_MHz": 203, "highest_NQR_line_MHz": 33.4}, "Bi2": {"Vzz_1e21_V_per_m2": -14.7, "asymmetry": 0.2, "Vzz_axis": "at 39° to its shortest bond (to S)", "isotope": "209Bi", "quadrupole_coupling_size_MHz": 150, "highest_NQR_line_MHz": 24.9}, "Cu": {"Vzz_1e21_V_per_m2": 2.3, "asymmetry": 0.34, "isotope": "63Cu", "quadrupole_coupling_size_MHz": 12.3, "highest_NQR_line_MHz": 6.25}, "Sn": {"Vzz_1e21_V_per_m2": 3.55, "asymmetry": 0.4}, "S1": {"Vzz_1e21_V_per_m2": -7.54, "asymmetry": 0.76, "isotope": "33S", "quadrupole_coupling_size_MHz": 12.7, "highest_NQR_line_MHz": 6.91}, "S2": {"Vzz_1e21_V_per_m2": -10.2, "asymmetry": 0.15, "isotope": "33S", "quadrupole_coupling_size_MHz": 17.1, "highest_NQR_line_MHz": 8.58}, "S3": {"Vzz_1e21_V_per_m2": 4.39, "asymmetry": 0.01, "isotope": "33S", "quadrupole_coupling_size_MHz": 7.36, "highest_NQR_line_MHz": 3.68}, "S4": {"Vzz_1e21_V_per_m2": -1.29, "asymmetry": 0.02, "isotope": "33S", "quadrupole_coupling_size_MHz": 2.17, "highest_NQR_line_MHz": 1.08}, "S5": {"Vzz_1e21_V_per_m2": -6.04, "asymmetry": 0.21, "isotope": "33S", "quadrupole_coupling_size_MHz": 10.1, "highest_NQR_line_MHz": 5.11}}}, "structure": {"cell": {"a": 3.896, "b": 17.137, "c": 12.435}, "sites": [["Bi", "4a", 0, 0.0983, 0], ["Bi", "4a", 0, 0.1422, 0.432], ["Cu", "4a", 0, 0.4973, 0.733], ["Sn", "4a", 0, 0.2024, 0.7353], ["S", "4a", 0, 0.0514, 0.795], ["S", "4a", 0, 0.2901, 0.0914], ["S", "4a", 0, 0.2931, 0.3921], ["S", "4a", 0, 0.366, 0.7792], ["S", "4a", 0, 0.4962, 0.0475]], "relaxed_in": "r²SCAN", "starting_structure": "a calculated one from the Alexandria database"}, "ground_state": {"method": "r²SCAN", "program": "dft", "energy_above_hull_meV_per_atom": 69, "magnetic_order": "none"}, "notes_on_the_results": {"notes": ["By Löwdin's projections, Bi1's p orbital along the axis of Vzz holds 0.80 electrons, and the two across it 0.72 each on average; Bi2's p orbital along the axis of Vzz holds 0.77 electrons, and the two across it 0.72 each on average. These counts move charge from anions to cations, so they compare only between sites with like neighbours, and to about 0.03 electron. In our tests an imbalance of under 0.2 electron followed the gradient poorly.", "At Cu, Sn, S1, S2, S3, S4 and S5, a coarser mesh of k-points may change the gradient by up to a quarter, or by 0.04 × 10²¹ V/m² where it is small."]}, "run_times": {"this_property": ["r²SCAN single point with electric field gradients, 2 runs (18 atoms, 800 eV cutoff): 72 s (240 k-points) and 2.2 min (540 k-points) on 16 vCPUs (AMD EPYC).", "r²SCAN single point (18 atoms, 240 k-points): 30 s on 16 vCPUs (AMD EPYC).", "Together these used 63 vCPU-minutes."]}}